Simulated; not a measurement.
{"formula": "LiCa2Si3", "space_group": "Pnnm", "property": "plasma frequency and Fermi velocity", "method": {"name": "r²SCAN", "program": "The DFT code and BoltzTraP2 26.3.1", "known_error": "In our tests on 28 metals, its plasma frequencies missed the measured ones by 13% in the median and were mostly too high, most of all in the magnets Fe and FeSn, at 1.7 and 2.6 times the measured."}, "notes": ["BoltzTraP2 interpolated the bands from 200 irreducible k-points. The sums over the Fermi surface are at 300 K, without spin–orbit coupling. The plasma frequency is Drude's, unscreened. All electrons are taken to have one mean free path λ, which isn't calculated. Correlations that make electrons heavier are left out."], "caution": "The crystal's structure or ground state is in some doubt; see the notes after the results.", "values": {"plasma_frequency_eV": 2.53, "rms_fermi_velocity_1e5_m_per_s": 5.57, "resistivity_times_mean_free_path_1e-16_ohm_m2": 43.0, "lowest_plasma_frequency_eV": 0.62, "highest_plasma_frequency_eV": 3.84, "resistivity_times_mean_free_path_along_best_axis_1e-16_ohm_m2": 18.6, "resistivity_times_mean_free_path_along_worst_axis_1e-16_ohm_m2": 675}, "structure": {"cell": {"a": 10.496, "b": 11.23, "c": 4.378}, "sites": [["Li", "4g", 0.1398, 0.2186, 0], ["Ca", "4g", 0.178, 0.9265, 0], ["Ca", "4g", 0.4495, 0.1507, 0], ["Si", "4g", 0.1081, 0.4609, 0], ["Si", "4g", 0.2446, 0.6329, 0], ["Si", "4g", 0.4651, 0.5985, 0]], "relaxed_in": "r²SCAN", "starting_structure": "a measured one from the Crystallography Open Database"}, "ground_state": {"method": "r²SCAN", "program": "dft", "energy_above_hull_meV_per_atom": 0, "magnetic_order": "none"}, "notes_on_the_results": {"notes": ["The plasma frequency is 3.84 eV along c, 2.03 along a and 0.62 along b, with a root mean square of 2.53. On their own k-mesh, these sums have 0.17 states per eV and atom at the Fermi level.", "The resistivity times λ is 18.6 × 10⁻¹⁶ Ω m² along c, 69.5 along a and 675 along b, with a harmonic mean of 43.0.", "The remaining notes are on the crystal's structure and ground state.", "Learned potentials relaxed some other structures of this formula and put them higher, and DFT didn't calculate them, so one may still be lower."]}, "run_times": {"this_property": ["r²SCAN single point with band energies, 5 runs (24 atoms, 90 k-points): from 13 s (bands at 36 k-points) to 54 s (bands at 320 k-points) on 16 vCPUs (AMD EPYC), summing to 2.3 min.", "BoltzTraP2, band interpolation and Boltzmann transport, 3 runs (24 atoms, 6 bands): from 2 s (90 irreducible k-points) to 3 s (200 irreducible k-points) on 4 vCPUs (AMD EPYC), summing to 8 s.", "Together these used 38 vCPU-minutes."]}}